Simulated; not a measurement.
{"formula": "Ba6ZnGa2", "space_group": "Immm", "property": "a calculation that gave no result", "of": {"calculation": "the analysis of the Fermi level", "settings": {"has_empty_d": true}}, "method": {"name": "the analysis of the Fermi level, for the crystal as relaxed in r²SCAN", "program": "dft"}, "notes": ["The remaining notes are on the crystal's structure and ground state.", "r²SCAN can give a metal moments that are too large, or that the real one lacks, and can choose the wrong order."], "caution": "The crystal's structure or ground state is in some doubt; see the notes after the results.", "structure": {"cell": {"a": 11.654, "b": 11.254, "c": 12.084}, "sites": [["Ba", "8l", 0, 0.319, 0.3333], ["Ba", "8m", 0.1845, 0, 0.2423], ["Ba", "8n", 0.1732, 0.2693, 0], ["Zn", "2a", 0, 0, 0], ["Zn", "2c", 0.5, 0.5, 0], ["Ga", "4e", 0.3397, 0, 0], ["Ga", "4j", 0.5, 0, 0.3968]], "relaxed_in": "r²SCAN", "starting_structure": "a calculated one from the Alexandria database"}, "ground_state": {"method": "r²SCAN", "program": "dft", "energy_above_hull_meV_per_atom": 59, "magnetic_order": "ferrimagnetic", "kind_of_order_is_decided_in_this_method": false}, "notes_on_the_results": {"notes": ["The DFT code has no result, since this run didn't finish.", "The remaining notes are on the crystal's structure and ground state.", "The crystal's relaxation moved far from the starting structure.", "The magnetic order is undecided, since the orders that were compared may have ended in different structures or states.", "Relaxing the crystal in its magnetic order failed or led to another order, so its structure is not its own minimum."]}, "run_times": {"this_calculation": ["r²SCAN single point with density of states, with its SCF unconverged (72 atoms, 48 k-points, 147-point k-mesh for the density of states, spin-polarised): 3.2 h on 32 vCPUs (Intel Xeon).", "r²SCAN single point with density of states, out of memory (72 atoms, 48 k-points, 147-point k-mesh for the density of states, spin-polarised): 8 s on 32 vCPUs (Intel Xeon).", "r²SCAN single point with density of states, unfinished (72 atoms, 48 k-points, 147-point k-mesh for the density of states, spin-polarised): 5.0 h on 32 vCPUs (Intel Xeon).", "Together these used 263 vCPU-hours."]}}